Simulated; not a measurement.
{"formula": "Co2AuSn4", "space_group": "R-3m", "property": "relaxed structure and formation energy", "method": {"name": "r²SCAN", "program": "dft", "known_error": "On alloys and other crystals with few anions or none in our tests, it missed measured formation enthalpies by 0.05 eV per atom and volumes by 1.5% on average. Its competing phases and elements may have used any of our builds. Put on one zero, their energies agreed within 0.13 meV per atom in nine of ten, but about one magnetic run in fifty ended in another state."}, "notes": ["A learned potential took the relaxation's first steps, and DFT finished it. No distortion of lower symmetry was looked for, except any that an order of spins or orbitals brings, so the crystal may be unstable against one.", "The values with spin–orbit coupling rest on a further run, with no atom moved. All the others leave it out.", "The hull is built from a list of measured and predicted phases of these elements, in the same method. Most of those were relaxed by a learned potential and then loosely by DFT, which in a few left the potential's cell as it was.", "In our tests the cohesive energies of 22 transition metals missed by 0.4 eV per atom on average, and a compound carries its elements' errors in proportion.", "The states at the Fermi level are averaged over about 0.1 eV.", "A label such as Sn1 counts that element's sites, in the structure's order.", "The formation energy is relative to ferromagnetic fcc Co (lower in r²SCAN than its usual form), fcc Au and grey Sn.", "Our list of phases has no other structure of this formula, so none was compared.", "r²SCAN puts the magnetic metals Cr, Fe and Co too low in energy beside many of their compounds, so one that has been made can seem unstable, most of all where that element is among its competing phases. In our tests, the formation energies of CoSb, Co₂P, Zr₂Co, HfCo₂, FeGe, FeSi and Cr₃Si lay about 0.1 to 0.2 eV per atom above measured ones, but those of Pt's alloys with Cr or Fe (CrPt₃, FePt, FePt₃ and Fe₃Pt) lay about as far below. r²SCAN puts grey tin, the reference for Sn, about 0.1 eV per atom too far below white tin, the metal (against the real difference in Mehl et al., arXiv:2010.07168). So a metal's formation energy can be about 0.1 eV too high for each Sn atom, as our fit to measured intermetallics also finds, with a wide scatter. That changes its energy above the hull only where elemental Sn is a competing phase."], "values": {"formation_energy_eV_per_atom": 0.007, "energy_above_hull_meV_per_atom": 48, "cohesive_energy_eV_per_atom": 3.7, "band_gap_eV": 0.0, "states_at_fermi_level_per_eV_per_atom": 0.47, "unenhanced_sommerfeld_coefficient_mJ_per_K2_per_mol_of_atoms": 1.11, "density_g_per_cm3": 9.7, "volume_Å3_per_atom": 19.32, "magnetic_order": "none", "formation_energy_with_spin_orbit_eV_per_atom": 0.004, "band_gap_with_spin_orbit_eV": 0.0, "states_at_fermi_level_with_spin_orbit_per_eV_per_atom": 0.47, "dimensions_of_bonding": 3, "is_polar": false, "nearest_neighbours_Å": {"Co–Sn": 2.59, "Co–Au": 2.67}, "neighbours": {"Co": "7 Sn (3 at 2.59, 3 at 2.65 and 1 at 2.71 Å) and 1 Au at 2.67 Å", "Au": "2 Co at 2.67 Å and 6 Sn at 2.86 Å", "Sn1": "4 Co (3 at 2.59 and 1 at 2.71 Å) and 6 Sn (3 at 2.97 and 3 at 3.18 Å)", "Sn2": "3 Co at 2.65 Å, 3 Au at 2.86 Å and 3 Sn at 3.18 Å"}, "lowest_mixture_of_other_formulas": [{"formula": "Au2Sn3", "space_group": "Pnma", "share_of_atoms": 0.357, "formation_energy_eV_per_atom": -0.115, "structure_is_from": "our own calculations"}, {"formula": "Sn", "share_of_atoms": 0.357}, {"formula": "Co", "share_of_atoms": 0.286}], "energy_above_that_mixture_meV_per_atom": 48}, "structure": {"cell": {"a": 4.158, "c": 27.092}, "sites": [["Co", "6c", 0, 0, 0.0987], ["Au", "3a", 0, 0, 0], ["Sn", "6c", 0, 0, 0.1989], ["Sn", "6c", 0, 0, 0.3908]], "relaxed_in": "r²SCAN", "before_relaxation": {"source": "a calculated one from the Alexandria database", "space_group": "R-3m", "cell": {"a": 4.199, "c": 27.348}, "sites": [["Co", "6c", 0, 0, 0.0988], ["Au", "3a", 0, 0, 0], ["Sn", "6c", 0, 0, 0.1991], ["Sn", "6c", 0, 0, 0.391]]}}, "notes_on_the_results": {"notes": ["The relaxed crystal is itself among the listed phases, one built by analogy with a form of Ni₂AuSn₄.", "No lower state came from starting with parallel or opposed spins."]}, "run_times": {"relaxation_and_ground_state": ["The learned potential PET-OMat, first guess at the structure, which DFT may not use (7 atoms): 12 s on 4 vCPUs (AMD EPYC).", "r²SCAN single point, 10 runs: from 9 s (7 atoms, 338 k-points, light settings) to 26 s (14 atoms, 169 k-points, spin-polarised, light settings) on 4 vCPUs (AMD EPYC), summing to 2.5 min.", "r²SCAN single point, 2 runs (14 atoms, 196 k-points, spin-polarised, light settings): 24 to 32 s each on 16 vCPUs (AMD EPYC).", "r²SCAN relaxation (7 atoms, 338 k-points, 6 steps): 20 s on 4 vCPUs (AMD EPYC).", "r²SCAN single point with band energies (7 atoms, 392 k-points, bands at 208 k-points): 10 s on 16 vCPUs (AMD EPYC).", "r²SCAN single point with density of states (7 atoms, 196 k-points, 1,568-point k-mesh for the density of states): 19 s on 4 vCPUs (AMD EPYC).", "r²SCAN+SOC single point with density of states (7 atoms, 196 k-points, 1,568-point k-mesh for the density of states): 21 s on 16 vCPUs (AMD EPYC).", "Together these used 37 vCPU-minutes."]}}